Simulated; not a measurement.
{"formula": "C10H8N2", "space_group": "P2_1/c", "property": "Bader charges", "method": {"name": "r²SCAN+rVV10, with Bader's analysis of the density", "program": "our DFT code", "known_error": "In our tests on over 100 crystals, our DFT code's and VASP's mean charges of an element differed by 0.01 e in the median, and by about 0.3 e at most, in perchlorates, where our DFT code's match a calculation with all the electrons."}, "notes": ["Sites are numbered by element in the order of the structure's list, and are given only where an element's atoms differ by 0.05 e or more.", "A Bader charge is not an oxidation state: in a salt it's usually smaller, and in an alloy it also counts how the atoms share the space.", "Our own script averages the atoms' charges, and gives any maximum of the density on a bond between two like atoms of a non-metal or metalloid to those atoms.", "The remaining notes are on the crystal's structure and ground state.", "In a crystal of molecules, the gap in r²SCAN+rVV10 was typically 35 to 45% narrower than by G₀W₀ in our tests."], "structure": {"cell": {"a": 3.834, "b": 9.19, "c": 11.444, "beta": 92.13}, "sites": [["C", "4e", 0.0138, 0.1488, 0.4646], ["C", "4e", 0.03, 0.1964, 0.9257], ["C", "4e", 0.1314, 0.6098, 0.9306], ["C", "4e", 0.1441, 0.0356, 0.3965], ["C", "4e", 0.4167, 0.104, 0.2043], ["H", "4e", 0.0864, 0.6836, 0.6623], ["H", "4e", 0.1061, 0.6259, 0.5146], ["H", "4e", 0.2411, 0.6933, 0.8761], ["H", "4e", 0.2998, 0.1586, 0.9224], ["N", "4e", 0.2928, 0.0701, 0.2923]], "relaxed_in": "r²SCAN+rVV10", "starting_structure": "a measured one from the Crystallography Open Database"}, "values": {"mean_charges_e": {"C": 0.27, "H": 0.06, "N": -1.61}, "charges_of_unlike_sites_e": {"C1": 0.04, "C2": -0.01, "C3": 0.01, "C4": 0.41, "C5": 0.92, "H1": 0.03, "H2": 0.05, "H3": 0.11, "H4": 0.05}, "mean_basin_volumes_Å3": {"C": 11.4, "H": 6.6, "N": 16.9}}, "ground_state": {"method": "r²SCAN+rVV10", "program": "our DFT code", "energy_above_hull_meV_per_atom": 323, "magnetic_order": "none"}, "notes_on_the_results": {"notes": ["The remaining notes are on the crystal's structure and ground state.", "Its volume ends 6% smaller than in the measured structure from which it began. The calculation leaves out thermal and zero-point expansion."]}, "run_times": {"this_property": ["Our DFT code, r²SCAN+rVV10 single point with Bader charges (40 atoms, 96 k-points): 31 s on 16 vCPUs (Intel Xeon)."]}}